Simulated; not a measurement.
{"formula": "Fe3PdP2", "space_group": "Pmc2_1", "property": "magnetic ground state among collinear orders", "method": {"name": "r²SCAN", "program": "dft", "known_error": "On metals of V to Ni other than oxides and halides in our tests, it told rightly whether a magnet has a net moment or is an antiferromagnet in 82 of 96, made strong magnets' net moments 14% too large on average, and gave moments to 13 of 22 that have no magnetic order. Its competing phases and elements may have used any of our builds. Put on one zero, their energies agreed within 0.13 meV per atom in nine of ten, but about one magnetic run in fifty ended in another state."}, "notes": ["The moments are spins alone, and a site's is that within a sphere whose radius is about 0.4 of its atom's shortest bond.", "A label such as Fe1 counts that element's sites, in the structure's order.", "r²SCAN puts the magnetic metals Cr, Fe and Co too low in energy beside many of their compounds, so one that has been made can seem unstable, most of all where that element is among its competing phases.", "Plain r²SCAN's moments in the antiferromagnetic metals that we tested were about right where the measured ones are large, but 1 to 2 μB too high where those are about 2 μB or less. Plain r²SCAN also gives moments, small or large, to many metals that have no magnetic order."], "caution": "Some of these results are doubtful; see the notes after them.", "values": {"magnetic_order": "antiferromagnetic", "kind_of_order_is_decided_in_this_method": true, "net_moment_μB_per_formula_unit": 0.0, "site_moments_μB": {"Fe1": [2.69, -2.69], "Fe2": [1.77, -1.77], "P1": [0.05, -0.05]}, "list_of_orders": [{"order": "the ground state's order (spins opposed in all of the Fe1–Fe1 pairs at 3.61 Å and none of the Fe2–Fe2 pairs at 3.84 Å)", "energy_meV_per_magnetic_atom": -5.7}, {"order": "spins opposed in all of the Fe1–Fe1 pairs at 3.61 Å and all of the Fe2–Fe2 pairs at 3.84 Å", "energy_meV_per_magnetic_atom": -0.1}, {"order": "parallel spins", "energy_meV_per_magnetic_atom": 0}, {"order": "spins opposed in all of the Fe2–Fe3 pairs at 2.66 Å, none of the Fe1–Fe1 pairs at 3.61 Å, all of the Fe3–Fe3 pairs at 3.79 Å and all of the Fe2–Fe2 pairs at 3.84 Å (1.3 to 2.6 μB on Fe)", "energy_meV_per_magnetic_atom": 128}]}, "structure": {"cell": {"a": 3.638, "b": 6.557, "c": 5.963}, "sites": [["Fe", "2a", 0, 0.0862, 0], ["Fe", "2a", 0, 0.3124, 0.3792], ["Fe", "2b", 0.5, 0.1827, 0.6686], ["Pd", "2b", 0.5, 0.4122, 0.0499], ["P", "2a", 0, 0.3575, 0.7515], ["P", "2b", 0.5, 0.1188, 0.3057]], "relaxed_in": "r²SCAN", "starting_structure": "a guess, made by putting other elements into another crystal's structure, and relaxing or resizing it with learned potentials"}, "ground_state": {"method": "r²SCAN", "program": "dft", "energy_above_hull_meV_per_atom": 52}, "notes_on_the_results": {"notes": ["By their coarse meshes of k-points, the list's energies can be several meV off.", "Spins are parallel out to 3.19 Å, and opposed in all of the Fe1–Fe1 pairs at 3.64 Å and in all of the Fe2–Fe2 pairs at 3.64 Å. The spins form alternating (100) layers, 3.6 Å apart.", "This is the lowest state found from 40 collinear starts. The list's distances and energies, per magnetic atom, are from rougher runs with fewer k-points, on the structure relaxed from parallel spins. With the two compared states relaxed and with the full k-points, this state lies 19.1 meV per magnetic atom below parallel spins. The list leaves out further states, from +15.9 up. The atoms that count as magnetic here are 2/3 of the Fe."]}}